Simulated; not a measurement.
{"compound": "Ge2H6S", "formula": "H6Ge2S", "g_per_mol": 183.4, "smiles": "[GeH3][S][GeH3]", "crystal": "This packing is hypothetical. The start is the measured structure of Si2H6S (Barrow and Ebsworth, 1982, Journal of the Chemical Society. Dalton Transactions, Inorganic Chemistry (1972-) 1982 211; COD 4031377), with its Si replaced by Ge. A real crystal of the compound, if there is one, may pack or join in another way, which would probably make it less volatile. As it's used here, it's in Pbcn and is made of molecules, with 8 H6Ge2S in a primitive cell.", "method": "Plane-wave PAW DFT in VASP 6.6.1, at 520 eV, without spin–orbit coupling. rev-vdW-DF2 relaxed the crystal, with its cell and in its starting symmetry unless a mode at Γ proved clearly unstable, and the free molecule. r²SCAN-D4, r²SCAN+rVV10 and, in all but the dearest crystals, PBE0-D4 are single points on those structures. The compound is taken to stay this crystal and to evaporate whole: melting, other crystal forms, the loss of a ligand and decomposition weren't calculated, so a value doesn't show that it can be sublimed. Each molecule is in a cube that keeps it over 9 Å from its images, with a dipole correction. The crystal's k-mesh is 2×2×1 for its energies, in a primitive cell of 8.1×8.8×14.8 Å. PBE0's exact exchange is cut off at 7 Å in both phases. No larger or smaller molecule was tried in the vapour. Every method shares rev-vdW-DF2's harmonic vibrations. The crystal has no thermal expansion or disorder, which overstates the entropy of sublimation and the pressure. The gas is ideal, with one conformer and any mirror image. Above its melting point the real pressure is the liquid's, which is lower. The vibrations come from finite differences, of 0.015 Å in the gas and 0.015 Å in the crystal, in a cell of 144 atoms at one k-point, with Phonopy and no dipole–dipole correction. Imaginary modes count as real, and none as under 8 cm⁻¹. By our own approximation, each group that can turn has a weak further spring, so that its entropy tends to a free rotor's and doesn't grow without limit.", "known_errors": ["In a check against measurements, rev-vdW-DF2 met our marks for enthalpies and temperatures, but missed our mark for changes between like compounds. They're mostly halides, carbonyls, cyclopentadienyls and β-diketonates, with no amide or alkoxide. Some vibrations, single points and gases' shapes were redone after its first scores.", "On 69 measured crystals the enthalpy's mean error was 13% in rev-vdW-DF2, 13% in r²SCAN-D4, 19% in r²SCAN+rVV10 and 11% in PBE0-D4, with biases of +8%, +3%, +17% and +3%. Part of that is the measurements', as two of one compound differ by 13% on average, in the 39 that have several. In rev-vdW-DF2 the change between 92 like pairs was off by 14 kJ/mol (81% of its mean size), with the right sign in 40 of the 53 changes of 10 kJ/mol or more.", "On 29, the kelvins at which a measured pressure is reached were off by 8%, 12%, 8% and 12%, in that order of methods, and the pressures by a mean 1.0, 1.6, 1.0 and 1.7 powers of ten. For the 16 metal-organics, hypothetical packings included, log10 of the calculated pressure over the measured one averaged +1.2, +1.9, +0.1 and +2.4, and 9 M(acac)3's entropies of sublimation were 12 to 20% too high, which r²SCAN+rVV10's high enthalpies offset.", "Hypothetical packings were off by 24% in 25 enthalpies and 15% in 6 temperatures, in rev-vdW-DF2. The worst temperature, ZrBr4's, was off by -44%.", "A second DFT program, our DFT code, repeated 44 early crystals' static energies on the same structures. It differed by a mean 1.5% in r²SCAN+rVV10, but was always lower in rev-vdW-DF2: by 4 to 7% for compounds with carbon, and by up to 18% for halides.", "In small crystals, 680 eV (six tested) or finer grids (five) moved the static energies by 0.6% at most. Another 3 Å on the least vacuum and the mesh's least repeat (eleven) moved them by up to 0.3%, or 2% in SbI3. A larger cell for the vibrations moved six crystals' entropies by up to 1.6%, and their lowest optical modes by up to 7%, but in 39 whose first cell had forces of over 0.04 eV/Å it moved the entropy by up to 6%, and in 17 of those a low mode by 10 to 58%. ", "For a random 30 early molecules of over 35 atoms, a longer search of the gas's shapes, from another seed, gained at most 0.6 kJ/mol (0.3% of the static energy). "], "spin": {"net_unpaired_electrons": "0", "about": "No other spin of the crystal's own molecule was calculated."}, "sublimation": [{"change": "Ge2H6S, crystal → Ge2H6S, gas", "static_energy_kJ_per_mol": {"rev-vdW-DF2": 57.5, "r²SCAN-D4": 53.4, "r²SCAN+rVV10": 59.3, "PBE0-D4": 63.7, "range": "10.3 kJ/mol, 18% of their mean size"}, "enthalpy_at_298_K_kJ_per_mol": {"rev-vdW-DF2": 52.3, "r²SCAN-D4": 48.2, "r²SCAN+rVV10": 54.1, "PBE0-D4": 58.5, "range": "10.3 kJ/mol, 19% of their mean size"}, "entropy_at_298_K_and_1_bar_J_per_mol_K": 178, "zero_point_change_kJ_per_mol": -2.7}], "vapour_pressure_over_the_crystal": {"°C": [-100, -50, 0, 25], "log10_Pa": {"r²SCAN-D4": [-0.4, 3.0, 5.8], "r²SCAN+rVV10": [-2.2, 1.6, 3.9, 4.8], "PBE0-D4": [-3.5, 0.6, 3.1, 4.0]}, "K_at_which_it_is_133_Pa_(1_Torr)": {"rev-vdW-DF2": 225, "r²SCAN-D4": 208, "r²SCAN+rVV10": 233, "PBE0-D4": 252, "range": "44 K, 19% of their mean size"}}, "parts_of_the_first_static_energy_kJ_per_mol": {"parting_the_rigid_molecules_in_rev-vdW-DF2": 59.7, "their_relaxing_in_the_gas_in_rev-vdW-DF2": -2.2, "the_D4_term_of_r²SCAN-D4": 27.7, "the_D4_term_of_PBE0-D4": 58.1}, "in_rev-vdW-DF2": {"mean_bonds_Å": {"relaxed_crystal": {"Ge–S": 2.261}, "gas": {"Ge–S": 2.234}}, "crystal": {"density_g_per_cm3": 2.324, "short_contacts_between_molecules_Å": {"Ge···S": 3.43, "Ge···Ge": 4.12, "Ge···H": 3.2}, "lowest_optical_modes_at_Γ_cm-1": "25 26 29 30 34 35 37 38 40 41 41 43", "space_group": "Pbcn", "hall_symbol": "-P 2n 2ab", "cell_Å_and_degrees": [8.059, 14.758, 8.812, 90.0, 90.0, 90.0], "fractional_sites": "Ge 0.5732 0.2207 0.5009; Ge 0.7566 0.0261 0.6207; S 0.7687 0.1219 0.4207; H 0.5578 0.2884 0.3700; H 0.6362 0.2650 0.6481; H 0.4121 0.1672 0.5291; H 0.5784 0.9897 0.6306; H 0.8025 0.0804 0.7641; H 0.8846 0.9522 0.5856"}, "gas": {"Ge2H6S": {"search": "The learned potential OrbMol-v2 relaxed 16 shaken starts, with any groups turned, and no other isomer tried. DFT relaxed the shape that it has in the crystal's start, and the potential's lowest. They ended within 0.3 kJ/mol.", "dipole_D": 1.21, "symmetry_within_0.3_Å": {"symmetry_number": 2}, "lowest_modes_cm-1": "61 81 91 361 391 521 544 552 583 783 813 840", "structure_Å": "Ge 0.677 -0.984 1.217; Ge -0.202 1.064 -1.317; S -1.176 -0.198 0.247; H 0.194 -1.898 2.350; H 1.511 0.183 1.773; H 1.509 -1.774 0.192; H 0.669 0.185 -2.231; H 0.671 2.142 -0.651; H -1.351 1.703 -2.107"}}}, "run_times": ["r²SCAN single point on a molecule, to choose its spin, in VASP (9 atoms): 36 s on 16 vCPUs (AMD EPYC).", "rev-vdW-DF2 relaxation of a crystal and its cell in VASP (72 atoms): 416 s on 16 vCPUs (Intel Xeon).", "rev-vdW-DF2 force constants of a crystal by finite differences in VASP (144 atoms): 6,869 s on 16 vCPUs (AMD EPYC).", "phonons and free energies from the force constants, in Phonopy (72 atoms): 2 s on 4 vCPUs (Intel Xeon).", "single points on a crystal, up to r²SCAN+rVV10, in VASP (72 atoms): 264 s on 16 vCPUs (AMD EPYC).", "single points on a crystal, up to PBE0, in VASP (72 atoms): 949 s on 16 vCPUs (AMD EPYC).", "rev-vdW-DF2 single point on a molecule in its crystal's shape, in VASP (9 atoms): 108 s on 16 vCPUs (Intel Xeon).", "a search of a molecule's shapes, with the learned potential OrbMol-v2 (9 atoms): 18 s on 8 vCPUs (Intel Xeon).", "rev-vdW-DF2 relaxation of a molecule in VASP, 2 runs (9 atoms): 113 to 145 s each on 16 vCPUs (AMD EPYC, Intel Xeon).", "rev-vdW-DF2 force constants of a molecule by finite differences in VASP (9 atoms): 597 s on 16 vCPUs (Intel Xeon).", "single points on a molecule, up to r²SCAN+rVV10, in VASP (9 atoms): 113 s on 16 vCPUs (Intel Xeon).", "single points on a molecule, up to PBE0, in VASP (9 atoms): 65 s on 16 vCPUs (AMD EPYC)."]}